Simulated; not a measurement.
{"formula": "SrFeTeO6", "space_group": "P-31c", "property": "magnetocrystalline anisotropy and orbital moments", "method": {"name": "r²SCAN with spin–orbit coupling, in the projected form, by second variation", "program": "dft", "known_error": "Our tests hardly cover such a crystal, and so don't give its error. r²SCAN has no unique form for spins that can tilt. On 60 random magnets with small cells, in the DFT code but with older PAW data and coarser k-meshes, the spin–orbit part in its multicollinear form, which we trust less, differed from the projected form's by a median of 21%, and had the other sign for 6. In the projected form, second variation came within 10% of self-consistent runs for 56 of the 58 of those that had both."}, "notes": ["These values belong to the calculated collinear order, which may well not be the real one, and another order would have others.", "The anisotropy field is 2K/M, the magnetic hardness is √(K/μ₀M²), and the bound on the energy product is for a coercivity as large as that field.", "None of the insulators with first-row d³ or high-spin d⁵ ions that we set against measurement had a measured anisotropy over 0.3 meV per magnetic atom. Where the calculated one was larger, PBE and r²SCAN have differed by as much as a factor of two or three.", "The anisotropy is for 0 K, and includes the dipolar energy. We haven't tested the orbital moments against measurements.", "The remaining notes are on the crystal's structure and ground state.", "In our tests on oxides, the gap in r²SCAN with a U missed measured ones by 0.5 eV on average, and was about as often too wide as too narrow.", "r²SCAN+U can choose the wrong magnetic order, or give one to a crystal that really has none."], "caution": "Some of these results are doubtful; see the notes after them.", "structure": {"cell": {"a": 5.146, "c": 10.799}, "sites": [["Sr", "2b", 0, 0, 0], ["Fe", "2c", "1/3", "2/3", 0.25], ["Te", "2d", "2/3", "1/3", 0.25], ["O", "12i", -0.0034, 0.379, 0.1495]], "relaxed_in": "r²SCAN+U (U = 2.5 eV on Fe)", "starting_structure": "a calculated one from the Alexandria database"}, "values": {"anisotropy_constant_MJ_per_m3": 1.26, "anisotropy_energy_meV_per_magnetic_atom": 0.97, "easy_axis": "[0 1 −0.37]", "hard_axis": "[210]", "direction_is_clear_of_the_known_error": null, "anisotropy_field_T": 8.4, "magnetic_hardness_parameter": 3.34, "bound_on_the_energy_product_kJ_per_m3": 28, "spin_magnetisation_T": 0.38, "orbital_moments_μB": {"spins along [0 1 −0.37]": {"Fe": 0.001}, "spins along [0 1 0.61]": {"Fe": 0.015}}}, "ground_state": {"method": "r²SCAN+U", "program": "dft", "energy_above_hull_meV_per_atom": 18, "magnetic_order": "ferromagnetic", "kind_of_order_is_decided_in_this_method": false}, "notes_on_the_results": {"notes": ["These values may be far off, even in sign, since it is an insulator whose Fe has 4 of one spin's d orbitals, and none of the other's, over 80% full.", "Spin–orbit coupling is added to the collinear state by second variation. In r²SCAN the spin moments within atomic spheres are Fe 3.18; O 0.12, 0.07 and 0.03 μB. This calculation leaves out the U, so its moments and gap differ from the ground state's. Without spin–orbit coupling, and on a rough k-mesh, the gap is about 0.4 eV.", "The easiest direction comes out as [0 1 −0.37]. Spins along [0 1 0.61] cost 0.97 meV per magnetic atom more, and along [210], the hardest, 1.12. The barrier between the first two is K = 1.26 MJ/m³. The order has less symmetry than the crystal, and these directions are for one of its domains.", "In meV per magnetic atom, the energy along [0 1 0.61] less that along [0 1 −0.37] is made of +0.97 from spin–orbit coupling in second variation and +0.01 from the dipolar fields between the atoms (without a sample's shape). Half the change in each element's spin–orbit energy is Sr +0.01, Fe +1.04, Te +0.00, O −0.07. That splits what two elements cause together equally between them, and would add up to the first part if second order were exact.", "Orbital moments are means over a site's atoms, projected on orthogonalised (Löwdin) atomic orbitals, in second variation, and positive where parallel to the atom's spin.", "The dipolar part is summed over the spin density of the run without spin–orbit coupling. It leaves out each atom's field on itself, taking an atom to be all the points that lie nearest to it. With touching spheres as the atoms, it would be +0.02 meV per magnetic atom, in place of +0.01.", "In its projected form, r²SCAN sees the spin density only along the direction that is being tested, so a tilt of the spins away from that direction has no exchange field.", "The finest k-mesh has 600 points, with a smearing of 0.05 eV. The directions are compared by their free energies at that smearing. The PAW data and the cutoff, of 594 eV, are the defaults of the DFT code.", "The remaining notes are on the crystal's structure and ground state.", "The magnetic order is undecided, since the lowest states are too close to rank with confidence.", "The gap depends on the order: in r²SCAN+U and on the same k-points, another state, with opposed spins and no net moment, has a gap that is 0.17 eV wider.", "A distortion to a lower symmetry strains the crystal by up to 2.6% and shifts atoms by up to 0.09 Å, which is averaged out in the structure that is given."]}, "run_times": {"this_property": ["r²SCAN single point (18 atoms, 75 k-points, spin-polarised): 28 s on 4 vCPUs (Intel Xeon).", "NumPy and SciPy, dipolar sum over the spin density: 13 s on 4 vCPUs (Intel Xeon).", "r²SCAN single point with force-theorem magnetic anisotropy, continued from the converged state (18 atoms, 75 k-points, 600-point k-mesh for the non-self-consistent bands, spin-polarised): 4.7 min on 4 vCPUs (Intel Xeon).", "Together these used 21 vCPU-minutes."]}}